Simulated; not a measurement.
{"formula": "RbBH4", "space_group": "F-43m", "property": "relaxed structure and ground state", "method": {"name": "AM05", "program": "VASP 6.6.1", "in_general": "The crystal is relaxed with density functional theory in VASP, a plane-wave PAW code, using AM05, a GGA functional, with spin. DFT starts from a learned potential's guess (PET-MAD or PET-OMat) where that lies near the starting structure, and from the starting structure too where the guess goes far. A few collinear magnetic orders are tried wherever a moment survives, and the relaxation keeps the starting symmetry unless such an order lowers it. All this is at 0 K, for perfectly ordered crystals, without zero-point energy, spin–orbit coupling, a Hubbard U or long-range dispersion forces. VASP gives the energies, forces and stresses, and our own optimiser moves the atoms and the cell, with the stress corrected for the finite cutoff.", "caveats": ["H₂ and N₂ may have been run in smaller boxes in this functional, which moves their energies by about 4 and 3 meV per atom.", "At room temperature it is cubic, with its BH₄ ions oriented at random. This is an ordered cubic model, in which they all have the same orientation."]}, "structure": {"cell": {"a": 7.005}, "sites": [["Rb", "4a", 0, 0, 0], ["B", "4b", 0.5, 0.5, 0.5], ["H", "16e", 0.3982, 0.3982, 0.3982]], "relaxed_in": "AM05", "starting_structure": "a calculated one from the Materials Project", "before_relaxation": {"space_group": "F-43m", "cell": {"a": 6.906}, "sites": [["Rb", "4a", 0, 0, 0], ["B", "4b", 0.5, 0.5, 0.5], ["H", "16e", 0.3976, 0.3976, 0.3976]]}}, "values": {"volume_Å3_per_atom": 14.32, "density_g_per_cm3": 1.94, "formation_energy_eV_per_atom": -0.35, "band_gap_eV": 6.05, "least_direct_gap_eV": 6.15, "magnetic_order": "none"}, "notes_on_the_results": {"notes": ["Relaxed RbBH₄: space group F-43m, 6 atoms in the primitive cell, 14.32 Å³ per atom, 1.94 g/cm³", "Neighbours: Rb has 12 H at 2.97 Å. B has 4 H at 1.24 Å. H has 1 B at 1.24 Å and 3 Rb at 2.97 Å.", "Formation energy: −0.350 eV per atom, from bcc Rb (space group Im-3m), α-rhombohedral B (space group R-3m) and H₂ molecules.", "Magnetism: no moments survive from a start with parallel spins.", "Band gap (AM05): 6.05 eV, indirect, from Γ to X. The least direct gap is 6.15 eV, at Γ."]}, "run_times": {"this_calculation": ["The learned potential PET-MAD, first guess at the structure, which DFT may not use (6 atoms): 17 s on 4 vCPUs (Intel Xeon).", "VASP, AM05 single point (6 atoms, 4×4×4 k-mesh, spin-polarised, light settings): 11 s on 16 vCPUs (Intel Xeon).", "The learned potential PET-OMat, finite-difference Hessian to precondition DFT's relaxation, 3 runs (6 atoms): 7 to 11 s each on 4 vCPUs (Intel Xeon), summing to 27 s.", "VASP, AM05 relaxation, 3 runs (6 atoms, 3 steps): from 17 s to 25 s (both of those: 4×4×4 k-mesh) on 16 vCPUs, summing to 66 s.", "VASP, AM05 single point with band energies (6 atoms, 5×5×5 k-mesh, bands at 70 k-points): 26 s on 16 vCPUs (AMD EPYC).", "Together these used 30 vCPU-minutes."]}}